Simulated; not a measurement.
{"formula": "Ca2FeO3Br", "space_group": "P4/nmm", "property": "phonon spectrum", "method": {"name": "harmonic phonons by finite displacements in r²SCAN+U+rVV10", "program": "Our DFT code for the forces and phonopy 4.13 for the interpolation, with our own scripts for the force constants and sums", "known_error": "In our tests of r²SCAN, 11 of 136 crystals with a measured structure had an imaginary mode, and in 7 crystals whose lowest mode was at 20i to 73i cm⁻¹, VASP's lay within 9 cm⁻¹ of it."}, "notes": ["The force constants are from frozen waves at 6 distinct wavevectors, on a superlattice that is at least 7 Å across.", "Its magnetic state has less symmetry than its space group, as has any distortion that comes with it, which can split modes, and where it makes two kinds of one named point, the softer is listed.", "The LO–TO splitting is from Born charges and ε∞ found by perturbation theory in our DFT code with PBEsol+U, on the crystal as relaxed in PBEsol+U, with a U of 3.5 eV on Fe, so the longitudinal modes and the highest frequency are less sure than the rest.", "The optical frequencies at Γ are without the shift of the longitudinal modes.", "The zone's boundary is listed only where a wave doubles the cell.", "The dispersion's lines are in the reciprocal axes of the conventional cell, and run from Γ up to the wave that doubles the primitive cell. A point with * is interpolated, which is least sure for the lowest branches, and can make a real mode imaginary. At ζ = 0 the longitudinal modes have their shift for that direction. On a superlattice under 10 Å across, a low mode with * can be off by half or more, as one was in our test of HfVGe. The moments make some equivalent directions unlike. Each line is only one of those, and its indices don't say which.", "A negative frequency is an imaginary one.", "The remaining notes are on the crystal's structure and ground state.", "In our tests on oxides, the gap in r²SCAN with a U missed measured ones by 0.5 eV on average, and was about as often too wide as too narrow.", "r²SCAN+U+rVV10 can choose the wrong magnetic order, or give one to a crystal that really has none."], "caution": "Some of these results are doubtful; see the notes after them.", "structure": {"origin_choice": 2, "cell": {"a": 3.828, "c": 14.702}, "sites": [["Ca", "2c", 0.25, 0.25, 0.0873], ["Ca", "2c", 0.25, 0.25, 0.314], ["Fe", "2c", 0.25, 0.25, 0.8081], ["O", "2c", 0.25, 0.25, 0.9366], ["O", "4f", 0.75, 0.25, 0.2146], ["Br", "2c", 0.25, 0.25, 0.5926]], "relaxed_in": "r²SCAN+U+rVV10 (U = 2.5 eV on Fe)", "starting_structure": "a calculated one from the Materials Cloud three-dimensional crystals database, as copied in the data set Massive Atomic Diversity"}, "values": {"has_imaginary_modes": true, "most_imaginary_frequency_cm-1": -105, "most_imaginary_at": "M", "highest_frequency_cm-1": 757, "optical_frequencies_at_gamma_cm-1": [37, 39, 52, 52, 75, 76, 91, 91, 93, 109, 119, 119, 165, 165, 168, 199, 199, 229, 229, 232, 238, 239, 243, 252, 253, 265, 307, 315, 315, 316, 316, 409, 471, 631, 631, 631, 631, 686, 703], "highest_longitudinal_frequency_at_gamma_cm-1": 751, "frequencies_at_zone_boundary_cm-1": {"M": [-105, -105, 51, 53, 83, 83, 108, 108, 108, 108, 120, 120, 129, 129, 165, 165, 182, 182, 206, 206, 211, 211, 223, 223, 273, 273, 318, 318, 344, 344, 388, 388, 397, 397, 488, 488, 494, 494, 610, 610, 745, 745], "A": [-105, -105, 51, 52, 83, 84, 108, 108, 111, 111, 117, 117, 130, 130, 166, 166, 182, 182, 203, 203, 212, 212, 223, 223, 273, 273, 319, 319, 344, 344, 388, 388, 397, 397, 488, 488, 494, 494, 610, 610, 745, 745], "Z": [23, 24, 27, 38, 40, 43, 43, 73, 73, 79, 98, 98, 116, 116, 133, 166, 166, 166, 198, 199, 229, 229, 233, 238, 239, 252, 252, 253, 277, 308, 315, 315, 316, 316, 471, 472, 631, 631, 631, 631, 686, 757], "R": [60, 60, 87, 87, 101, 101, 103, 103, 119, 119, 157, 157, 158, 158, 159, 159, 175, 175, 196, 196, 237, 237, 256, 256, 271, 271, 319, 319, 342, 342, 351, 351, 360, 360, 446, 446, 610, 610, 616, 616, 697, 697], "X": [62, 62, 87, 87, 95, 95, 103, 103, 123, 123, 157, 157, 157, 157, 160, 160, 175, 175, 194, 194, 237, 237, 255, 255, 272, 272, 319, 319, 342, 342, 351, 351, 360, 360, 446, 446, 610, 610, 616, 616, 697, 697]}, "dispersion_cm-1": {"(ζ, 0, 0)": {"ζ = 0": [0, 0, 0, 38, 52, 52, 75, 76, 90, 91, 93, 109, 119, 119, 119, 165, 168, 175, 199, 199, 229, 232, 237, 238, 239, 243, 252, 253, 265, 307, 315, 316, 316, 408, 409, 471, 631, 631, 631, 686, 694, 703], "ζ = 1/4*": [47, 65, 70, 78, 82, 85, 88, 102, 106, 111, 112, 133, 141, 144, 152, 164, 171, 190, 199, 201, 229, 232, 236, 242, 250, 267, 277, 280, 306, 308, 331, 331, 387, 402, 413, 429, 609, 624, 624, 648, 702, 716], "ζ = 1/2": [62, 62, 87, 87, 95, 95, 103, 103, 123, 123, 157, 157, 157, 157, 160, 160, 175, 175, 194, 194, 237, 237, 255, 255, 272, 272, 319, 319, 342, 342, 351, 351, 360, 360, 446, 446, 610, 610, 616, 616, 697, 697]}, "(ζ, ζ, 0)": {"ζ = 0": [0, 0, 0, 39, 52, 52, 75, 76, 90, 91, 93, 109, 119, 119, 119, 165, 168, 175, 199, 199, 229, 232, 237, 238, 239, 243, 252, 253, 265, 307, 315, 316, 316, 408, 409, 471, 631, 631, 631, 686, 694, 703], "ζ = 1/4*": [-69, 62, 66, 81, 86, 89, 96, 99, 102, 108, 116, 116, 141, 147, 150, 171, 186, 193, 198, 206, 221, 234, 237, 237, 263, 283, 289, 295, 313, 320, 321, 335, 366, 385, 442, 454, 566, 566, 617, 637, 728, 733], "ζ = 1/2": [-105, -105, 51, 53, 83, 83, 108, 108, 108, 108, 120, 120, 129, 129, 165, 165, 182, 182, 206, 206, 211, 211, 223, 223, 273, 273, 318, 318, 344, 344, 388, 388, 397, 397, 488, 488, 494, 494, 610, 610, 745, 745]}, "(0, 0, ζ)": {"ζ = 0": [0, 0, 0, 37, 39, 52, 52, 75, 76, 91, 91, 93, 119, 119, 123, 165, 165, 168, 199, 199, 229, 229, 232, 238, 239, 252, 253, 253, 276, 307, 315, 315, 316, 316, 465, 471, 631, 631, 631, 631, 686, 751], "ζ = 1/4*": [15, 15, 18, 37, 39, 49, 49, 74, 74, 85, 94, 94, 117, 117, 129, 165, 166, 167, 199, 199, 229, 229, 232, 238, 239, 252, 252, 253, 277, 307, 315, 315, 316, 316, 468, 472, 631, 631, 631, 631, 686, 754], "ζ = 1/2": [23, 24, 27, 38, 40, 43, 43, 73, 73, 79, 98, 98, 116, 116, 133, 166, 166, 166, 198, 199, 229, 229, 233, 238, 239, 252, 252, 253, 277, 308, 315, 315, 316, 316, 471, 472, 631, 631, 631, 631, 686, 757]}}, "density_of_states": {"bin_width_cm-1": 40, "percent_of_modes": [1, 7, 16, 11, 9, 10, 9, 6, 7, 5, 2, 3, 1, 1, 2, 6, 1, 2, 3], "percent_imaginary": 1.2}, "mean_frequency_cm-1": null, "zero_point_energy_meV_per_atom": null, "vibrational_entropy_J_per_K_mol_atoms": null, "isochoric_heat_capacity_J_per_K_mol_atoms": null}, "ground_state": {"method": "r²SCAN+U+rVV10", "program": "our DFT code", "energy_above_hull_meV_per_atom": 0, "magnetic_order": "antiferromagnetic"}, "notes_on_the_results": {"notes": ["There are imaginary modes at 2 of the 6 wavevectors that were calculated. The lowest calculated mode is 105i cm⁻¹ at M. It has 69% of its kinetic energy on O and 30% on Ca, and moves the atoms mostly perpendicular to c. O moves furthest. So the crystal would distort at 0 K, unless zero-point motion prevents it. Heat can make such a structure stable, which harmonic phonons can't show.", "The sums over the modes don't count as values, since they need every mode to be real. With every imaginary mode, which is 1.2% of all, taken as a real one of the same size, the sums over the zone give a mean frequency of 271 cm⁻¹, a zero-point energy of 50.5 meV per atom, and at 298 K an entropy of 26.5 and a heat capacity of 21.0 J/(K·mol of atoms).", "The forces are those of its calculated antiferromagnetic order at 0 K."]}, "run_times": {"this_property": ["Our DFT code, r²SCAN+U+rVV10 single point, 58 runs (spin-polarised): from 17 s (28 atoms, 60 k-points) to 58 s (56 atoms, 30 k-points) on 16 vCPUs (AMD EPYC), summing to 38 min.", "Our DFT code, PBEsol+U single point (28 atoms, 36 k-points, spin-polarised): 17 s on 4 vCPUs (AMD EPYC).", "Our DFT code, PBEsol+U relaxation, 2 runs (28 atoms, spin-polarised): 18 s (100 k-points, 2 steps) and 21 s (36 k-points, 7 steps) on 16 vCPUs (AMD EPYC).", "Our DFT code, PBEsol+U single point with band energies, 2 runs (28 atoms, 100 k-points, spin-polarised): 19 s (bands at 9 k-points) and 34 s (bands at 48 k-points) on 16 vCPUs (AMD EPYC).", "Our DFT code, PBEsol+U DFPT permittivity and Born charges with their ground state (28 atoms, 32 k-points, further k-points of its own for the field's response, spin-polarised): 64 s on 16 vCPUs (Intel Xeon).", "phonopy, phonon spectrum and thermal properties from given force constants (14 atoms): 3 s on 4 vCPUs (AMD EPYC).", "phonopy, phonon density of states from given force constants (14 atoms): 2 s on 4 vCPUs (AMD EPYC).", "phonopy, phonon dispersion from given force constants (14 atoms): 2 s on 4 vCPUs (AMD EPYC).", "Together these used 11 vCPU-hours."]}}